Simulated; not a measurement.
{"formula": "CaVO(AsO4)", "space_group": "P2_1", "property": "band gap", "method": {"name": "HSE06, without phonons or spin–orbit coupling", "program": "dft", "known_error": "In our tests on seven magnetic oxides of Ti or V, HSE06's gap was 0.9 to 2.2 eV wider than the measured one."}, "notes": ["The least direct gap is taken within one spin.", "HSE06 can hold up moments and open a false gap in a compound that is really a metal, as many with one d electron or a mixed valence are.", "Coordinates of k are in the reciprocal axes of the conventional cell.", "The remaining notes are on the crystal's structure and ground state.", "r²SCAN can choose the wrong magnetic order, or give one to a crystal that really has none."], "caution": "The crystal's structure or ground state is in some doubt; see the notes after the results.", "values": {"band_gap_eV": 2.23, "gap_type": "between opposite spins", "valence_top_at": "zone-boundary point k = (0.5, 0, 0.5)", "conduction_bottom_at": "Γ", "least_direct_gap_eV": 2.33, "least_direct_gap_at": "zone-boundary point k = (0.5, 0, 0.5)"}, "structure": {"cell": {"a": 5.813, "b": 8.948, "c": 7.577, "beta": 89.85}, "sites": [["Ca", "2a", 0.2249, 0, 0.1554], ["Ca", "2a", 0.272, 0.8303, 0.6667], ["V", "2a", 0.0145, 0.6578, 0.2576], ["V", "2a", 0.508, 0.1667, 0.7554], ["As", "2a", 0.232, 0.462, 0.5998], ["As", "2a", 0.2691, 0.3595, 0.0946], ["O", "2a", -0.0003, 0.3488, 0.5792], ["O", "2a", 0.0153, 0.4494, 0.1251], ["O", "2a", 0.1647, 0.581, 0.7627], ["O", "2a", 0.2428, 0.2481, 0.9128], ["O", "2a", 0.2456, 0.7518, 0.1173], ["O", "2a", 0.2565, 0.0858, 0.6377], ["O", "2a", 0.2579, 0.5763, 0.4183], ["O", "2a", 0.3392, 0.2424, 0.2589], ["O", "2a", 0.4902, 0.3752, 0.622], ["O", "2a", 0.4936, 0.4801, 0.081]], "relaxed_in": "r²SCAN", "starting_structure": "a calculated one from the Materials Project"}, "ground_state": {"method": "r²SCAN", "program": "dft", "energy_above_hull_meV_per_atom": 111, "band_gap_eV": 0.34, "magnetic_order": "ferromagnetic", "kind_of_order_is_decided_in_this_method": false}, "notes_on_the_results": {"notes": ["The valence top is in the majority spin, and the conduction bottom in the other.", "The remaining notes are on the crystal's structure and ground state.", "The magnetic order is undecided, since the lowest states are too close to rank with confidence."]}, "run_times": {"this_property": ["HSE06 single point with band energies (32 atoms, 24 k-points, bands at 5 k-points, spin-polarised): 7.4 min on 16 vCPUs (Intel Xeon)."]}}